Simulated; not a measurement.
{"formula": "C18H28CuF2N4O6", "space_group": "P-1", "property": "electric field gradients and quadrupole couplings", "method": {"name": "r²SCAN+rVV10", "program": "dft", "known_error": "In our tests on 74 crystals, none a known magnet or with a U, 83 quadrupole couplings lay typically 10% from the measured ones, but small ones can be far off, and in four salts with nearly degenerate d orbitals Fe's Mössbauer splittings were mostly 1.6 to 3 times too large."}, "notes": ["The gradients are for atoms at rest. Vzz is the tensor's principal value of largest size. A coupling is the size of eQVzz/h, for the isotope's tabulated quadrupole moment Q (Stone, IAEA, INDC(NDS)-0833, 2021). A site's number counts its element's sites in the structure's order.", "The gradients are those of the magnetic state, whose order, uneven filling of the orbitals or slight distortion can give a site a gradient or an asymmetry that the structure's symmetry forbids. Where it makes a site's atoms differ, the largest is given. An NQR line leaves out the hyperfine field of that order, which would split it.", "Our tests had no ²H, and no ¹⁴N in a molecule. Where water or a CH₃, NH₃ or NH₄ group turns, a measured coupling is an average, and can be far smaller.", "The remaining notes are on the crystal's structure and ground state.", "Without a U, the gap in r²SCAN+rVV10 of a compound with moments on an open d shell can be several times too narrow.", "r²SCAN+rVV10 can choose the wrong magnetic order, or give one to a crystal that really has none."], "caution": "Some of these results are doubtful; see the notes after them.", "structure": {"cell": {"a": 6.005, "b": 6.908, "c": 14.322, "alpha": 94.7, "beta": 96.32, "gamma": 115.36}, "sites": [["N", "2i", 0.1027, 0.1067, 0.8774], ["N", "2i", 0.323, 0.2103, 0.081], ["H", "2i", -0.0153, 0.5841, 0.3559], ["H", "2i", 0.066, -0.0066, 0.2687], ["H", "2i", 0.0089, 0.1871, 0.21], ["H", "2i", 0.0861, 0.2472, 0.8721], ["H", "2i", 0.1075, 0.1735, 0.5503], ["H", "2i", 0.1253, 0.6312, 0.9253], ["H", "2i", 0.1784, 0.6811, 0.5291], ["H", "2i", 0.2348, 0.6899, 0.0351], ["H", "2i", 0.2842, 0.1445, 0.8717], ["H", "2i", 0.3016, 0.2697, 0.7221], ["H", "2i", 0.3956, 0.0222, 0.1752], ["H", "2i", 0.3362, 0.3635, 0.0861], ["H", "2i", 0.4736, 0.2117, 0.0531], ["H", "2i", 0.4622, 0.2841, 0.2298], ["Cu", "1a", 0, 0, 0], ["C", "2i", 0.0693, 0.0592, 0.2017], ["C", "2i", 0.1833, 0.639, 0.3776], ["C", "2i", 0.2154, 0.6079, 0.2043], ["C", "2i", 0.2882, 0.6907, 0.4729], ["C", "2i", 0.3054, 0.2254, 0.572], ["C", "2i", 0.3309, 0.148, 0.177], ["C", "2i", 0.3309, 0.6567, 0.307], ["C", "2i", 0.4137, 0.2771, 0.667], ["C", "2i", 0.4574, 0.2421, 0.5042], ["O", "2i", 0.0182, 0.4625, 0.8151], ["O", "2i", 0.2058, 0.7516, 0.9781], ["O", "2i", 0.3594, 0.6416, 0.1429], ["F", "2i", 0.3536, 0.1925, 0.4119]], "relaxed_in": "r²SCAN+rVV10", "starting_structure": "a measured one from the Crystallography Open Database"}, "values": {"sites": {"N1": {"Vzz_1e21_V_per_m2": -5.83, "asymmetry": 0.5, "isotope": "14N", "quadrupole_coupling_size_MHz": 2.88, "highest_NQR_line_MHz": 2.52}, "N2": {"Vzz_1e21_V_per_m2": -5.67, "asymmetry": 0.58, "isotope": "14N", "quadrupole_coupling_size_MHz": 2.8, "highest_NQR_line_MHz": 2.51}, "H1": {"Vzz_1e21_V_per_m2": 2.86, "asymmetry": 0.03, "isotope": "2H", "quadrupole_coupling_size_MHz": 0.197, "highest_NQR_line_MHz": 0.149}, "H2": {"Vzz_1e21_V_per_m2": 2.72, "asymmetry": 0.05, "isotope": "2H", "quadrupole_coupling_size_MHz": 0.188, "highest_NQR_line_MHz": 0.143}, "H3": {"Vzz_1e21_V_per_m2": 2.66, "asymmetry": 0.05, "isotope": "2H", "quadrupole_coupling_size_MHz": 0.184, "highest_NQR_line_MHz": 0.14}, "H4": {"Vzz_1e21_V_per_m2": 3.06, "asymmetry": 0.12, "isotope": "2H", "quadrupole_coupling_size_MHz": 0.211, "highest_NQR_line_MHz": 0.165}, "H5": {"Vzz_1e21_V_per_m2": 2.9, "asymmetry": 0.06, "isotope": "2H", "quadrupole_coupling_size_MHz": 0.2, "highest_NQR_line_MHz": 0.153}, "H6": {"Vzz_1e21_V_per_m2": 3.29, "asymmetry": 0.11, "isotope": "2H", "quadrupole_coupling_size_MHz": 0.227, "highest_NQR_line_MHz": 0.177}, "H7": {"Vzz_1e21_V_per_m2": 2.88, "asymmetry": 0.06, "isotope": "2H", "quadrupole_coupling_size_MHz": 0.199, "highest_NQR_line_MHz": 0.153}, "H8": {"Vzz_1e21_V_per_m2": 3.29, "asymmetry": 0.11, "isotope": "2H", "quadrupole_coupling_size_MHz": 0.227, "highest_NQR_line_MHz": 0.176}, "H9": {"Vzz_1e21_V_per_m2": 3.28, "asymmetry": 0.1, "isotope": "2H", "quadrupole_coupling_size_MHz": 0.227, "highest_NQR_line_MHz": 0.176}, "H10": {"Vzz_1e21_V_per_m2": 2.86, "asymmetry": 0.04, "isotope": "2H", "quadrupole_coupling_size_MHz": 0.198, "highest_NQR_line_MHz": 0.15}, "H11": {"Vzz_1e21_V_per_m2": 2.68, "asymmetry": 0.05, "isotope": "2H", "quadrupole_coupling_size_MHz": 0.185, "highest_NQR_line_MHz": 0.141}, "H12": {"Vzz_1e21_V_per_m2": 3.17, "asymmetry": 0.11, "isotope": "2H", "quadrupole_coupling_size_MHz": 0.219, "highest_NQR_line_MHz": 0.17}, "H13": {"Vzz_1e21_V_per_m2": 3.0, "asymmetry": 0.11, "isotope": "2H", "quadrupole_coupling_size_MHz": 0.207, "highest_NQR_line_MHz": 0.161}, "H14": {"Vzz_1e21_V_per_m2": 2.7, "asymmetry": 0.04, "isotope": "2H", "quadrupole_coupling_size_MHz": 0.187, "highest_NQR_line_MHz": 0.142}, "Cu": {"Vzz_1e21_V_per_m2": -8.3, "asymmetry": 0.14, "Vzz_axis": "at 89° to its shortest bond (to N)", "isotope": "63Cu", "quadrupole_coupling_size_MHz": 44.2, "highest_NQR_line_MHz": 22.1}, "C1": {"Vzz_1e21_V_per_m2": 2.69, "asymmetry": 0.23}, "C2": {"Vzz_1e21_V_per_m2": 3.37, "asymmetry": 0.07}, "C3": {"Vzz_1e21_V_per_m2": 3.71, "asymmetry": 0.25}, "C4": {"Vzz_1e21_V_per_m2": 2.14, "asymmetry": 0.28}, "C5": {"Vzz_1e21_V_per_m2": 2.16, "asymmetry": 0.28}, "C6": {"Vzz_1e21_V_per_m2": 2.62, "asymmetry": 0.29}, "C7": {"Vzz_1e21_V_per_m2": 2.3, "asymmetry": 0.32}, "C8": {"Vzz_1e21_V_per_m2": 3.44, "asymmetry": 0.07}, "C9": {"Vzz_1e21_V_per_m2": -4.57, "asymmetry": 0.7}, "O1": {"Vzz_1e21_V_per_m2": -13.1, "asymmetry": 0.45, "isotope": "17O", "quadrupole_coupling_size_MHz": 8.08, "highest_NQR_line_MHz": 2.34}, "O2": {"Vzz_1e21_V_per_m2": -12.1, "asymmetry": 0.91, "isotope": "17O", "quadrupole_coupling_size_MHz": 7.5, "highest_NQR_line_MHz": 2.01}, "O3": {"Vzz_1e21_V_per_m2": -12.8, "asymmetry": 0.56, "isotope": "17O", "quadrupole_coupling_size_MHz": 7.95, "highest_NQR_line_MHz": 2.26}, "F": {"Vzz_1e21_V_per_m2": 27.2, "asymmetry": 0.19}}}, "ground_state": {"method": "r²SCAN+rVV10", "program": "dft", "energy_above_hull_meV_per_atom": 168, "magnetic_order": "ferromagnetic", "kind_of_order_is_decided_in_this_method": false}, "notes_on_the_results": {"notes": ["By Löwdin's projections, Cu's d orbitals hold 9.36 electrons, and dxy + dx²−y² − (dxz + dyz)/2 − dz² is −0.56, with z along the axis of Vzz. These counts move charge from anions to cations, so they compare only between sites with like neighbours, and to about 0.03 electron. A positive imbalance makes Vzz more positive, but uneven p orbitals, which aren't counted, often outweigh it.", "Where the asymmetry is near 1, Vzz's sign and axis say little.", "The remaining notes are on the crystal's structure and ground state.", "Its volume ends 6% smaller than in the measured structure from which it began. The calculation leaves out thermal and zero-point expansion.", "The magnetic order is undecided, since the lowest states are too close to rank with confidence."]}, "run_times": {"this_property": ["r²SCAN+rVV10 single point with electric field gradients (59 atoms, 96 k-points, spin-polarised): 97 s on 16 vCPUs (Intel Xeon).", "r²SCAN+rVV10 single point (59 atoms, 96 k-points, spin-polarised): 2.4 min on 16 vCPUs (Intel Xeon).", "Together these used 64 vCPU-minutes."]}}